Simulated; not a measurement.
{"formula": "CrHfSe4", "space_group": "C2/m", "property": "magnetic ground state among collinear orders", "method": {"name": "r²SCAN+rVV10", "program": "dft", "known_error": "On metals of V to Ni other than oxides and halides in our tests, it told rightly whether a magnet has a net moment or is an antiferromagnet in 82 of 96, made strong magnets' net moments 14% too large on average, and gave moments to 13 of 22 that have no magnetic order. Its competing phases and elements may have used any of our builds. Put on one zero, their energies agreed within 0.13 meV per atom in nine of ten, but about one magnetic run in fifty ended in another state."}, "notes": ["The moments are spins alone, and a site's is that within a sphere whose radius is about 0.4 of its atom's shortest bond.", "A label such as Se1 counts that element's sites, in the structure's order.", "The values with spin–orbit coupling rest on a further run, with no atom moved and the spins started along c. All the others leave it out.", "The polarisation is averaged over about 0.1 eV.", "Moments that are too large can reverse the polarisation's sign, as they do in iron.", "In our tests, without rVV10, r²SCAN made most magnetic metals' net moments too large, a few by over half. A weak moment can be several times too large, and even a large one may not be real.", "Without a U, r²SCAN+rVV10 can turn an insulating sulfide or selenide with moments into a metal, as r²SCAN did GaV₄S₈ in our tests, though most such metals had no gap in HSE06 either."], "caution": "Some of these results are doubtful; see the notes after them.", "structure": {"cell": {"a": 12.566, "b": 3.647, "c": 6.153, "beta": 98.97}, "sites": [["Cr", "2a", 0, 0, 0], ["Hf", "2d", 0, 0.5, 0.5], ["Se", "4i", 0.127, 0, 0.3638], ["Se", "4i", 0.379, 0, 0.1105]], "relaxed_in": "r²SCAN+rVV10", "starting_structure": "a calculated one from the Alexandria database"}, "values": {"magnetic_order": "ferromagnetic", "kind_of_order_is_decided_in_this_method": true, "net_moment_μB_per_formula_unit": 2.39, "magnetisation_T": 0.2, "site_moments_μB": {"Cr": 2.74, "Se1": -0.09, "Se2": -0.13}, "spin_polarisation_at_fermi_level_percent": 52, "with_spin_orbit": {"sizes_of_spin_moments_μB": {"Cr": 2.75}, "net_spin_moment_μB_per_formula_unit": 2.52}, "without_it_on_the_same_k_points": {"sizes_of_spin_moments_μB": {"Cr": 2.74}, "net_spin_moment_μB_per_formula_unit": 2.5}, "list_of_orders": [{"order": "parallel spins", "energy_meV_per_magnetic_atom": 0}, {"order": "spins opposed in none of the Cr–Cr pairs at 3.64 Å, none at 6.14 Å and all at 6.57 Å", "energy_meV_per_magnetic_atom": 9.3}, {"order": "spins opposed in half of the Cr–Cr pairs at 3.64 Å, none at 6.14 Å and 1/4 at 6.57 Å", "energy_meV_per_magnetic_atom": 35}, {"order": "spins opposed in none of the Cr–Cr pairs at 3.64 Å, all at 6.14 Å and all at 6.57 Å", "energy_meV_per_magnetic_atom": 38}, {"order": "spins opposed in all of the Cr–Cr pairs at 3.64 Å, none at 6.14 Å and half at 6.57 Å", "energy_meV_per_magnetic_atom": 50}]}, "ground_state": {"method": "r²SCAN+rVV10", "program": "dft", "energy_above_hull_meV_per_atom": 71}, "notes_on_the_results": {"notes": ["By their coarse meshes of k-points, the list's energies can be several meV off.", "This is the lowest state found from 13 collinear starts. The list's distances and energies, per Cr, are from rougher runs with fewer k-points, on the structure relaxed from parallel spins. With the two compared states relaxed and with the full k-points, the best other state lies 7.7 meV per Cr higher. The list leaves out further states, from +38 up."]}}